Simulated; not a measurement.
{"formula": "Tl2NpPuS4", "space_group": "P2/m", "property": "electric field gradients and quadrupole couplings", "method": {"name": "r²SCAN+rVV10", "program": "dft", "known_error": "In our tests on 74 crystals, none a known magnet or with a U, 83 quadrupole couplings lay typically 10% from the measured ones, but small ones can be far off, and in four salts with nearly degenerate d orbitals Fe's Mössbauer splittings were mostly 1.6 to 3 times too large."}, "notes": ["The gradients are for atoms at rest. Vzz is the tensor's principal value of largest size. A coupling is the size of eQVzz/h, for the isotope's tabulated quadrupole moment Q (Stone, IAEA, INDC(NDS)-0833, 2021). A site's number counts its element's sites in the structure's order.", "Spin–orbit coupling is left out, which can move the gradients at and beside Tl, Np and Pu. In our tests it moved some heavy elements' by next to nothing, and Bi's in Bi₂Se₃ by over half.", "We haven't compared a gradient at Tl1 and Tl2 with measurement, so the known error doesn't cover it.", "The gradients are those of the magnetic state, whose order, uneven filling of the orbitals or slight distortion can give a site a gradient or an asymmetry that the structure's symmetry forbids. Where it makes a site's atoms differ, the largest is given. An NQR line leaves out the hyperfine field of that order, which would split it.", "The remaining notes are on the crystal's structure and ground state.", "A partly filled 5f shell has several states in r²SCAN, and a calculation can end in one that is up to 0.1 eV per atom above the lowest, with another gap and another ranking of the magnetic orders.", "The ground state's moments on neptunium and plutonium are the spins alone, without the orbital moments that spin–orbit coupling brings. The real moments on neptunium and plutonium, and their order, may be quite different, or they may vanish.", "r²SCAN puts the filled 5f levels of neptunium and plutonium too high and the empty ones too low, so the real gap may be much wider than r²SCAN's.", "The ground state's two gaps alone don't show whether spin–orbit coupling has inverted the bands.", "With spin–orbit coupling a gap in r²SCAN+rVV10 is usually too narrow, unless the bands are inverted, so it needn't be nearer the real one than the gap without.", "r²SCAN+rVV10 can choose the wrong magnetic order, or give one to a crystal that really has none."], "caution": "The crystal's structure or ground state is in some doubt; see the notes after the results.", "structure": {"cell": {"a": 7.09, "b": 4.128, "c": 7.763, "beta": 107.96}, "sites": [["Tl", "1a", 0, 0, 0], ["Tl", "1e", 0.5, 0.5, 0], ["Np", "1f", 0, 0.5, 0.5], ["Pu", "1g", 0.5, 0, 0.5], ["S", "2m", 0.2349, 0, 0.7027], ["S", "2n", 0.2656, 0.5, 0.298]], "relaxed_in": "r²SCAN+rVV10", "starting_structure": "a calculated one from the Alexandria database"}, "values": {"sites": {"Tl1": {"Vzz_1e21_V_per_m2": -5.7, "asymmetry": 0.08}, "Tl2": {"Vzz_1e21_V_per_m2": -5.5, "asymmetry": 0.11}, "Np": {"Vzz_1e21_V_per_m2": null}, "Pu": {"Vzz_1e21_V_per_m2": null}, "S1": {"Vzz_1e21_V_per_m2": 1.49, "asymmetry": 0.35, "Vzz_axis": "at 52° to its shortest bond (to Pu)", "isotope": "33S", "quadrupole_coupling_size_MHz": 2.5, "highest_NQR_line_MHz": 1.28}, "S2": {"Vzz_1e21_V_per_m2": 1.63, "asymmetry": 0.16, "Vzz_axis": "at 67° to its shortest bond (to Np)", "isotope": "33S", "quadrupole_coupling_size_MHz": 2.74, "highest_NQR_line_MHz": 1.38}}}, "ground_state": {"method": "r²SCAN+rVV10", "program": "dft", "energy_above_hull_meV_per_atom": 0, "magnetic_order": "antiferromagnetic", "kind_of_order_is_decided_in_this_method": false}, "notes_on_the_results": {"notes": ["In 10²¹ V/m², Vzz comes out as +14.7 (asymmetry 0.04) at Np and +15.2 (asymmetry 0.20) at Pu. That isn't given as a value, since the f shell may be partly filled, and this calculation can't be relied on for which of its orbitals are filled.", "By Löwdin's projections, S1's p orbital along the axis of Vzz holds 1.51 electrons, and the two across it 1.54 each on average; S2's p orbital along the axis of Vzz holds 1.51 electrons, and the two across it 1.54 each on average. These counts move charge from anions to cations, so they compare only between sites with like neighbours, and to about 0.03 electron. In our tests an imbalance of under 0.2 electron followed the gradient poorly.", "The remaining notes are on the crystal's structure and ground state.", "The magnetic order is undecided, since the lowest states are too close to rank with confidence."]}, "run_times": {"this_property": ["r²SCAN+rVV10 single point with electric field gradients (16 atoms, 100 k-points, spin-polarised): 10 min on 16 vCPUs (Intel Xeon).", "r²SCAN+rVV10 single point (16 atoms, 100 k-points, spin-polarised): 7.8 min on 16 vCPUs (Intel Xeon).", "Together these used 4.8 vCPU-hours."]}}